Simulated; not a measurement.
{"formula": "MgRhAu2", "space_group": "P4/mmm", "property": "Bader charges", "method": {"name": "r²SCAN, with Bader's analysis of the density", "program": "our DFT code", "known_error": "In our tests on over 100 crystals, our DFT code's and VASP's mean charges of an element differed by 0.01 e in the median, and by about 0.3 e at most, in perchlorates, where our DFT code's match a calculation with all the electrons."}, "notes": ["A Bader charge is not an oxidation state: in a salt it's usually smaller, and in an alloy it also counts how the atoms share the space.", "Our own script averages the atoms' charges, and gives any maximum of the density on a bond between two like atoms of a non-metal or metalloid to those atoms.", "Electrons between the atoms, as in an electride, count as an atom's unless the density has a maximum there.", "The values leave out spin–orbit coupling."], "structure": {"cell": {"a": 3.998, "c": 4.02}, "sites": [["Mg", "1a", 0, 0, 0], ["Rh", "1c", 0.5, 0.5, 0], ["Au", "2e", 0, 0.5, 0.5]], "relaxed_in": "r²SCAN", "starting_structure": "a calculated one from the Alexandria database"}, "values": {"mean_charges_e": {"Mg": 1.64, "Rh": -0.39, "Au": -0.62}, "mean_basin_volumes_Å3": {"Mg": 5.3, "Rh": 18.3, "Au": 20.3}}, "ground_state": {"method": "r²SCAN", "program": "our DFT code", "energy_above_hull_meV_per_atom": 24, "magnetic_order": "none"}, "run_times": {"this_property": ["Our DFT code, r²SCAN single point with Bader charges (4 atoms, 3,168 k-points): 18 s on 4 vCPUs (AMD EPYC)."]}}